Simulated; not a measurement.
{"formula": "C28H22Br4O4", "space_group": "P-1", "property": "electric field gradients and quadrupole couplings", "method": {"name": "r²SCAN+rVV10", "program": "dft", "known_error": "In our tests on 74 crystals, 83 quadrupole couplings of various elements lay typically 10% from the measured ones, and within 25% four times in five, though small ones can be far off."}, "notes": ["The gradients are for atoms at rest. Vzz is the tensor's principal value of largest size. A coupling is the size of eQVzz/h, for the isotope's tabulated quadrupole moment Q (Stone, IAEA, INDC(NDS)-0833, 2021). A site's number counts its element's sites in the structure's order.", "Our tests had no ²H. Where water or a CH₃, NH₃ or NH₄ group turns, a measured coupling is an average, and can be far smaller."], "caution": "Some of these results are doubtful; see the notes after them.", "structure": {"cell": {"a": 7.679, "b": 8.138, "c": 10.13, "alpha": 75.14, "beta": 75.26, "gamma": 84.37}, "sites": [["C", "2i", 0.0302, 0.0128, 0.0568], ["C", "2i", 0.0596, 0.1798, 0.0674], ["C", "2i", 0.063, 0.8733, 0.1682], ["C", "2i", 0.114, 0.2077, 0.1772], ["C", "2i", 0.1197, 0.893, 0.2798], ["C", "2i", 0.1354, 0.3813, 0.1926], ["C", "2i", 0.1478, 0.7464, 0.3964], ["C", "2i", 0.149, 0.064, 0.2886], ["C", "2i", 0.3444, 0.9363, 0.711], ["C", "2i", 0.3791, 0.0987, 0.7206], ["C", "2i", 0.3826, 0.8004, 0.819], ["C", "2i", 0.4421, 0.8221, 0.9303], ["C", "2i", 0.441, 0.1225, 0.8307], ["C", "2i", 0.4706, 0.9861, 0.9405], ["H", "2i", 0.036, 0.2895, 0.9864], ["H", "2i", 0.0404, 0.7451, 0.1656], ["H", "2i", 0.0281, 0.4102, 0.279], ["H", "2i", 0.0492, 0.7554, 0.4937], ["H", "2i", 0.1323, 0.6259, 0.3728], ["H", "2i", 0.1287, 0.4767, 0.0962], ["H", "2i", 0.2629, 0.3897, 0.2192], ["H", "2i", 0.2804, 0.7468, 0.4175], ["H", "2i", 0.2579, 0.9945, 0.5335], ["H", "2i", 0.4667, 0.7098, 0.0086], ["H", "2i", 0.4668, 0.2509, 0.83], ["O", "2i", 0.202, 0.0916, 0.3874], ["O", "2i", 0.2794, 0.9003, 0.6136], ["Br", "2i", 0.3397, 0.2908, 0.5785], ["Br", "2i", 0.3499, 0.5783, 0.8048]], "relaxed_in": "r²SCAN+rVV10", "starting_structure": "a measured one from the Crystallography Open Database"}, "values": {"sites": {"C1": {"Vzz_1e21_V_per_m2": 3.19, "asymmetry": 0.0}, "C2": {"Vzz_1e21_V_per_m2": 2.7, "asymmetry": 0.36}, "C3": {"Vzz_1e21_V_per_m2": 2.75, "asymmetry": 0.34}, "C4": {"Vzz_1e21_V_per_m2": 2.98, "asymmetry": 0.41}, "C5": {"Vzz_1e21_V_per_m2": 2.99, "asymmetry": 0.37}, "C6": {"Vzz_1e21_V_per_m2": 0.77, "asymmetry": 0.46}, "C7": {"Vzz_1e21_V_per_m2": 0.97, "asymmetry": 0.08}, "C8": {"Vzz_1e21_V_per_m2": 4.03, "asymmetry": 0.44}, "C9": {"Vzz_1e21_V_per_m2": -2.5, "asymmetry": 0.2}, "C10": {"Vzz_1e21_V_per_m2": 2.99, "asymmetry": 0.78}, "C11": {"Vzz_1e21_V_per_m2": 3.16, "asymmetry": 0.82}, "C12": {"Vzz_1e21_V_per_m2": 2.35, "asymmetry": 0.15}, "C13": {"Vzz_1e21_V_per_m2": 2.33, "asymmetry": 0.18}, "C14": {"Vzz_1e21_V_per_m2": 2.06, "asymmetry": 0.36}, "H1": {"Vzz_1e21_V_per_m2": 2.91, "asymmetry": 0.08, "isotope": "2H", "quadrupole_coupling_size_MHz": 0.201, "highest_NQR_line_MHz": 0.155}, "H2": {"Vzz_1e21_V_per_m2": 2.91, "asymmetry": 0.09, "isotope": "2H", "quadrupole_coupling_size_MHz": 0.201, "highest_NQR_line_MHz": 0.155}, "H3": {"Vzz_1e21_V_per_m2": 2.76, "asymmetry": 0.03, "isotope": "2H", "quadrupole_coupling_size_MHz": 0.191, "highest_NQR_line_MHz": 0.145}, "H4": {"Vzz_1e21_V_per_m2": 2.73, "asymmetry": 0.04, "isotope": "2H", "quadrupole_coupling_size_MHz": 0.188, "highest_NQR_line_MHz": 0.143}, "H5": {"Vzz_1e21_V_per_m2": 2.83, "asymmetry": 0.04, "isotope": "2H", "quadrupole_coupling_size_MHz": 0.195, "highest_NQR_line_MHz": 0.149}, "H6": {"Vzz_1e21_V_per_m2": 2.83, "asymmetry": 0.04, "isotope": "2H", "quadrupole_coupling_size_MHz": 0.195, "highest_NQR_line_MHz": 0.149}, "H7": {"Vzz_1e21_V_per_m2": 2.78, "asymmetry": 0.03, "isotope": "2H", "quadrupole_coupling_size_MHz": 0.192, "highest_NQR_line_MHz": 0.145}, "H8": {"Vzz_1e21_V_per_m2": 2.78, "asymmetry": 0.03, "isotope": "2H", "quadrupole_coupling_size_MHz": 0.192, "highest_NQR_line_MHz": 0.145}, "H9": {"Vzz_1e21_V_per_m2": 2.79, "asymmetry": 0.08, "isotope": "2H", "quadrupole_coupling_size_MHz": 0.193, "highest_NQR_line_MHz": 0.149}, "H10": {"Vzz_1e21_V_per_m2": 2.88, "asymmetry": 0.09, "isotope": "2H", "quadrupole_coupling_size_MHz": 0.199, "highest_NQR_line_MHz": 0.154}, "H11": {"Vzz_1e21_V_per_m2": 2.92, "asymmetry": 0.09, "isotope": "2H", "quadrupole_coupling_size_MHz": 0.202, "highest_NQR_line_MHz": 0.156}, "O1": {"Vzz_1e21_V_per_m2": -16.8, "asymmetry": 0.06, "isotope": "17O", "quadrupole_coupling_size_MHz": 10.4, "highest_NQR_line_MHz": 3.12}, "O2": {"Vzz_1e21_V_per_m2": 14.9, "asymmetry": 0.28, "isotope": "17O", "quadrupole_coupling_size_MHz": 9.25, "highest_NQR_line_MHz": 2.73}, "Br1": {"Vzz_1e21_V_per_m2": 77.8, "asymmetry": 0.09, "Vzz_axis": "towards a neighbouring C", "isotope": "79Br", "quadrupole_coupling_size_MHz": 581, "highest_NQR_line_MHz": 291}, "Br2": {"Vzz_1e21_V_per_m2": 75.8, "asymmetry": 0.14, "Vzz_axis": "towards a neighbouring C", "isotope": "79Br", "quadrupole_coupling_size_MHz": 566, "highest_NQR_line_MHz": 284}}}, "ground_state": {"method": "r²SCAN+rVV10", "program": "dft", "energy_above_hull_meV_per_atom": 214, "magnetic_order": "none"}, "notes_on_the_results": {"notes": ["By Löwdin's projections, Br1's p orbital along the axis of Vzz holds 1.18 electrons, and the two across it 1.93 each on average; Br2's p orbital along the axis of Vzz holds 1.20 electrons, and the two across it 1.94 each on average. These counts move charge from anions to cations, so they compare only between sites with like neighbours, and to about 0.03 electron. In our tests such counts followed large changes of a gradient, but not always those of about 10%.", "Where the asymmetry is near 1, Vzz's sign and axis say little.", "The remaining notes are on the crystal's structure and ground state.", "In our tests on crystals of molecules, so narrow a gap in r²SCAN+rVV10 was typically 25 to 40% narrower than HSE06's, which may itself be too narrow."]}, "run_times": {"this_property": ["r²SCAN+rVV10 single point with electric field gradients (58 atoms, 75 k-points): 28 s on 16 vCPUs (Intel Xeon).", "r²SCAN+rVV10 single point (58 atoms, 75 k-points): 48 s on 16 vCPUs (Intel Xeon).", "Together these used 20 vCPU-minutes."]}}